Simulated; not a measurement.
{"material": "Sb(0001) on CoSi₂(110) (fluorite structure)", "family": "metal films on silicides and a germanide", "design": {"metal": "Sb(0001)", "substrate": "CoSi2(110)"}, "interface": "Sb(0001) on CoSi₂(110) (fluorite structure)", "metal_structure": "α-arsenic", "model": "A clean film on a clean face, at 0 K. It is strained to a common cell with at least six of its atoms to a layer, and never to a smaller one or a multiple of that, even where the two lattices match, so it usually meets the face at many different sites. The work of adhesion is the work to part them, or twice the metal's surface energy if that is less. The contact angle follows from it by the Young–Dupré equation.", "method": "r²SCAN+rVV10 with PAW at 450 eV, in the DFT code. The learned potential PET-MAD searched for the face's reconstruction and the film's placing, and DFT relaxed the lowest that it found, with the ceramic's lower half held and the film's outer layers rigid. There is no dipole correction. The metal's surface energy is for the film's own strain, by r²SCAN+rVV10, with its own PAW datasets and a smooth cutoff centred on 300 eV. The crystal was strained in the plane as the film is, and its planes' spacing was relaxed. A slab of eight such planes, with one cell in the plane and so no room to reconstruct, was relaxed along its normal, and counted from that crystal. Left free, its planes had moved sideways by under 0.5 Å. With no strain that method gives 0.29 J/m², against 0.30 at 450 eV in the DFT code. Each material's crystal, the ceramic's surface energy and an insulator's band edges were calculated once beforehand, and aren't among this design's timed runs. The crystals and edges are from the DFT code, and a surface energy whose method isn't given above is from the DFT code.", "check_against_measurements": {"summary": "No measurement of wetting was found for these crystals, so the values are unchecked. On insulating oxides and halides, the same method's changes were 0.73 J/m² off, against 0.84 for predicting none.", "properties": {}}, "caution": "Some of these results are doubtful; see the notes after them.", "work_of_adhesion_J_per_m2": 0.67, "work_to_part_J_per_m2": 1.28, "work_to_part_before_sides_relax_J_per_m2": 1.45, "work_to_part_by_PET_MAD_J_per_m2": 0.9, "given_back_as_sides_relax_J_per_m2": {"film": 0.14, "ceramic": 0.03}, "contact_angle_degrees": 0, "metal_surface_energy_J_per_m2": 0.33, "ceramic_surface_energy_mean_of_both_faces_J_per_m2": 2.19, "first_layer_above_highest_ceramic_atom_angstrom": 2.17, "first_layer_to_nearest_ceramic_atom": {"Sb–Si": {"least_angstrom": 2.86, "mean_angstrom": 3.07, "film_atoms": 7, "film_atoms_near_the_least": 4, "near_means_within_angstrom": 0.35}, "Sb–Co": {"least_angstrom": 2.44, "mean_angstrom": 2.6, "film_atoms": 7, "film_atoms_near_the_least": 5, "near_means_within_angstrom": 0.35}}, "in_the_top_angstrom_of_a_cell_of_the_bare_face": "1 Co and 2 Si", "area_angstrom2": 119.5, "film_principal_strains": [0.0512, 0.0014], "angle_as_laid_between_film_shortest_in_plane_bond_and_face_shortest_repeat_degrees": 31.2, "k_mesh": [4, 2, 1], "crystals": ["CoSi₂ is indexed in Fm-3m, with a = 5.308 Å, as DFT relaxed it. It started from the Crystallography Open Database's entry 1008148, which PET-MAD relaxed first.", "Sb is indexed in R-3m, with a = 4.328 Å, c = 11.344 Å, as DFT relaxed it. It started from the Crystallography Open Database's entry 9009655, which PET-MAD relaxed first."], "structure_relaxed_by_PET_MAD": {"cell_angstrom": [[-7.506, 0.0, 0.0], [-3.753, -15.923, 0.0], [0.0, 0.0, 29.844]], "elements": ["Si", "Si", "Si", "Si", "Si", "Si", "Si", "Si", "Si", "Si", "Si", "Si", "Co", "Co", "Co", "Co", "Co", "Co", "Si", "Si", "Si", "Si", "Si", "Si", "Si", "Si", "Si", "Si", "Si", "Si", "Co", "Co", "Co", "Co", "Co", "Co", "Si", "Si", "Si", "Si", "Si", "Si", "Si", "Si", "Si", "Si", "Si", "Si", "Co", "Co", "Co", "Co", "Co", "Co", "Si", "Si", "Si", "Si", "Si", "Si", "Si", "Si", "Si", "Si", "Si", "Si", "Co", "Co", "Co", "Co", "Co", "Co", "Si", "Si", "Si", "Si", "Si", "Si", "Si", "Si", "Si", "Si", "Si", "Si", "Co", "Co", "Co", "Co", "Co", "Co", "Sb", "Sb", "Sb", "Sb", "Sb", "Sb", "Sb", "Sb", "Sb", "Sb", "Sb", "Sb", "Sb", "Sb", "Sb", "Sb", "Sb", "Sb", "Sb", "Sb", "Sb", "Sb", "Sb", "Sb", "Sb", "Sb", "Sb", "Sb", "Sb", "Sb", "Sb", "Sb", "Sb", "Sb", "Sb", "Sb", "Sb", "Sb", "Sb", "Sb", "Sb", "Sb"], "positions_angstrom": [[-5.623, -6.621, 5.572], [-5.623, -1.313, 5.572], [-1.87, -6.621, 5.572], [-1.87, -1.313, 5.572], [-5.623, -11.928, 5.572], [-9.376, -11.928, 5.572], [-5.623, -9.295, 5.571], [-5.623, -3.987, 5.571], [-9.376, -9.295, 5.571], [-1.87, -3.987, 5.571], [-5.623, -14.602, 5.571], [-9.376, -14.602, 5.571], [-7.499, -10.612, 5.5], [-7.499, -5.304, 5.5], [-3.746, -10.612, 5.5], [-3.746, -5.304, 5.5], [-7.499, -15.92, 5.5], [-11.252, -15.92, 5.5], [-7.502, -9.299, 7.375], [-7.502, -3.991, 7.375], [-3.749, -9.299, 7.375], [-3.749, -3.991, 7.375], [-7.502, -14.607, 7.375], [-3.749, -14.607, 7.375], [-7.502, -6.62, 7.374], [-7.502, -1.312, 7.374], [-3.749, -6.62, 7.374], [-3.749, -1.312, 7.374], [-7.502, -11.928, 7.374], [-3.749, -11.928, 7.374], [-5.626, -7.959, 7.408], [-5.626, -2.652, 7.408], [-9.379, -7.959, 7.408], [-1.873, -2.652, 7.408], [-5.626, -13.267, 7.408], [-9.379, -13.267, 7.408], [-5.63, -6.635, 9.267], [-5.63, -1.327, 9.267], [-1.876, -6.635, 9.267], [-1.876, -1.327, 9.267], [-5.63, -11.942, 9.267], [-9.383, -11.942, 9.267], [-5.63, -9.289, 9.267], [-5.63, -3.981, 9.267], [-9.383, -9.289, 9.267], [-1.876, -3.981, 9.267], [-5.63, -14.596, 9.267], [-9.383, -14.596, 9.267], [-7.506, -10.616, 9.267], [-7.506, -5.308, 9.267], [-3.753, -10.616, 9.267], [-3.753, -5.308, 9.267], [-3.753, 0.0, 9.267], [0.0, 0.0, 9.267], [-7.502, -9.32, 11.176], [-7.504, -3.987, 11.164], [-3.746, -9.307, 11.158], [-3.746, -4.015, 11.162], [-7.501, -14.641, 11.167], [-3.747, -14.615, 11.169], [-7.502, -6.593, 11.166], [-7.5, -1.3, 11.16], [-3.748, -6.623, 11.168], [-3.75, -1.321, 11.162], [-7.503, -11.919, 11.17], [-3.746, -11.929, 11.154], [-5.64, -7.964, 11.175], [-5.624, -2.652, 11.128], [-9.365, -7.965, 11.167], [-1.876, -2.657, 11.128], [-5.638, -13.272, 11.173], [-9.366, -13.271, 11.164], [-5.664, -6.572, 12.944], [-5.673, -1.361, 13.0], [-1.831, -6.581, 12.941], [-1.824, -1.349, 12.974], [-5.611, -11.915, 12.965], [-9.389, -11.926, 12.971], [-5.614, -9.324, 12.965], [-5.576, -3.966, 12.964], [-9.387, -9.316, 12.97], [-1.924, -3.953, 12.994], [-5.658, -14.666, 12.938], [-9.341, -14.655, 12.937], [-7.492, -10.628, 13.147], [-7.497, -5.228, 13.089], [-3.75, -10.623, 13.102], [-3.745, -5.347, 13.106], [-7.496, -16.007, 13.087], [-11.251, -15.901, 13.106], [-11.186, -10.647, 15.559], [-7.537, -8.575, 15.072], [-11.242, -6.016, 15.503], [-11.23, -15.29, 15.512], [-15.038, -12.691, 15.052], [-11.289, -19.877, 15.352], [-15.045, -17.377, 15.315], [-8.615, -10.635, 16.885], [-12.478, -8.35, 16.837], [-8.756, -6.008, 16.971], [-8.731, -15.313, 16.952], [-12.464, -12.947, 16.832], [-16.316, -19.77, 16.929], [-12.547, -17.492, 16.899], [-13.609, -10.651, 19.053], [-9.856, -8.376, 19.053], [-6.103, -6.101, 19.053], [-13.609, -15.2, 19.053], [-9.856, -12.925, 19.053], [-13.609, -19.75, 19.053], [-9.856, -17.475, 19.053], [-11.107, -10.651, 20.563], [-7.354, -8.376, 20.563], [-11.107, -6.101, 20.563], [-11.107, -15.2, 20.563], [-14.86, -12.925, 20.563], [-11.107, -19.75, 20.563], [-14.86, -17.475, 20.563], [-8.605, -10.651, 22.834], [-12.358, -8.376, 22.834], [-8.605, -6.101, 22.834], [-8.605, -15.2, 22.834], [-12.358, -12.925, 22.834], [-16.111, -19.75, 22.834], [-12.358, -17.475, 22.834], [-13.609, -10.651, 24.344], [-9.856, -8.376, 24.344], [-6.103, -6.101, 24.344], [-13.609, -15.2, 24.344], [-9.856, -12.925, 24.344], [-13.609, -19.75, 24.344], [-9.856, -17.475, 24.344]]}, "structure_relaxed_by_DFT": {"cell_angstrom": [[-7.506, 0.0, 0.0], [-3.753, -15.923, 0.0], [0.0, 0.0, 29.844]], "elements": ["Si", "Si", "Si", "Si", "Si", "Si", "Si", "Si", "Si", "Si", "Si", "Si", "Co", "Co", "Co", "Co", "Co", "Co", "Si", "Si", "Si", "Si", "Si", "Si", "Si", "Si", "Si", "Si", "Si", "Si", "Co", "Co", "Co", "Co", "Co", "Co", "Si", "Si", "Si", "Si", "Si", "Si", "Si", "Si", "Si", "Si", "Si", "Si", "Co", "Co", "Co", "Co", "Co", "Co", "Si", "Si", "Si", "Si", "Si", "Si", "Si", "Si", "Si", "Si", "Si", "Si", "Co", "Co", "Co", "Co", "Co", "Co", "Si", "Si", "Si", "Si", "Si", "Si", "Si", "Si", "Si", "Si", "Si", "Si", "Co", "Co", "Co", "Co", "Co", "Co", "Sb", "Sb", "Sb", "Sb", "Sb", "Sb", "Sb", "Sb", "Sb", "Sb", "Sb", "Sb", "Sb", "Sb", "Sb", "Sb", "Sb", "Sb", "Sb", "Sb", "Sb", "Sb", "Sb", "Sb", "Sb", "Sb", "Sb", "Sb", "Sb", "Sb", "Sb", "Sb", "Sb", "Sb", "Sb", "Sb", "Sb", "Sb", "Sb", "Sb", "Sb", "Sb"], "positions_angstrom": [[-5.623, -6.621, 5.572], [-5.623, -1.313, 5.572], [-1.87, -6.621, 5.572], [-1.87, -1.313, 5.572], [-5.623, -11.928, 5.572], [-9.376, -11.928, 5.572], [-5.623, -9.295, 5.571], [-5.623, -3.987, 5.571], [-9.376, -9.295, 5.571], [-1.87, -3.987, 5.571], [-5.623, -14.602, 5.571], [-9.376, -14.602, 5.571], [-7.499, -10.612, 5.5], [-7.499, -5.304, 5.5], [-3.746, -10.612, 5.5], [-3.746, -5.304, 5.5], [-7.499, -15.92, 5.5], [-11.252, -15.92, 5.5], [-7.502, -9.299, 7.375], [-7.502, -3.991, 7.375], [-3.749, -9.299, 7.375], [-3.749, -3.991, 7.375], [-7.502, -14.607, 7.375], [-3.749, -14.607, 7.375], [-7.502, -6.62, 7.374], [-7.502, -1.312, 7.374], [-3.749, -6.62, 7.374], [-3.749, -1.312, 7.374], [-7.502, -11.928, 7.374], [-3.749, -11.928, 7.374], [-5.626, -7.959, 7.408], [-5.626, -2.652, 7.408], [-9.379, -7.959, 7.408], [-1.873, -2.652, 7.408], [-5.626, -13.267, 7.408], [-9.379, -13.267, 7.408], [-5.63, -6.635, 9.267], [-5.63, -1.327, 9.267], [-1.876, -6.635, 9.267], [-1.876, -1.327, 9.267], [-5.63, -11.942, 9.267], [-9.383, -11.942, 9.267], [-5.63, -9.289, 9.267], [-5.63, -3.981, 9.267], [-9.383, -9.289, 9.267], [-1.876, -3.981, 9.267], [-5.63, -14.596, 9.267], [-9.383, -14.596, 9.267], [-7.506, -10.616, 9.267], [-7.506, -5.308, 9.267], [-3.753, -10.616, 9.267], [-3.753, -5.308, 9.267], [-3.753, 0.0, 9.267], [0.0, 0.0, 9.267], [-7.512, -9.318, 11.158], [-7.512, -3.991, 11.155], [-3.746, -9.306, 11.141], [-3.753, -4.006, 11.147], [-7.51, -14.629, 11.144], [-3.75, -14.615, 11.153], [-7.51, -6.6, 11.143], [-7.505, -1.303, 11.146], [-3.75, -6.618, 11.152], [-3.759, -1.315, 11.154], [-7.511, -11.917, 11.154], [-3.745, -11.927, 11.139], [-5.634, -7.962, 11.167], [-5.632, -2.65, 11.128], [-9.377, -7.965, 11.15], [-1.881, -2.656, 11.129], [-5.632, -13.271, 11.162], [-9.378, -13.267, 11.147], [-5.682, -6.575, 12.936], [-5.688, -1.361, 12.996], [-1.83, -6.603, 12.937], [-1.829, -1.349, 12.963], [-5.616, -11.915, 12.941], [-9.397, -11.944, 12.972], [-5.616, -9.325, 12.941], [-5.581, -3.958, 12.961], [-9.398, -9.291, 12.976], [-1.939, -3.949, 12.992], [-5.675, -14.654, 12.934], [-9.339, -14.627, 12.937], [-7.49, -10.623, 13.129], [-7.502, -5.24, 13.078], [-3.752, -10.619, 13.079], [-3.752, -5.337, 13.09], [-7.5, -15.987, 13.077], [-11.256, -15.9, 13.09], [-11.166, -10.647, 15.521], [-7.54, -8.545, 15.021], [-11.244, -6.018, 15.473], [-11.228, -15.277, 15.484], [-15.047, -12.735, 15.006], [-11.307, -19.881, 15.319], [-15.061, -17.358, 15.288], [-8.583, -10.638, 16.816], [-12.464, -8.374, 16.798], [-8.75, -6.052, 16.915], [-8.721, -15.25, 16.899], [-12.458, -12.927, 16.794], [-16.327, -19.795, 16.901], [-12.559, -17.448, 16.878], [-13.621, -10.65, 18.951], [-9.868, -8.375, 18.951], [-6.115, -6.1, 18.951], [-13.621, -15.199, 18.951], [-9.868, -12.925, 18.951], [-13.621, -19.749, 18.951], [-9.868, -17.474, 18.951], [-11.119, -10.65, 20.461], [-7.366, -8.375, 20.461], [-11.119, -6.1, 20.461], [-11.119, -15.2, 20.461], [-14.872, -12.925, 20.461], [-11.119, -19.749, 20.461], [-14.872, -17.474, 20.461], [-8.617, -10.65, 22.732], [-12.37, -8.375, 22.732], [-8.617, -6.1, 22.732], [-8.617, -15.2, 22.732], [-12.37, -12.925, 22.732], [-16.123, -19.749, 22.732], [-12.37, -17.474, 22.732], [-13.621, -10.65, 24.243], [-9.868, -8.375, 24.243], [-6.115, -6.1, 24.243], [-13.621, -15.199, 24.243], [-9.868, -12.925, 24.243], [-13.621, -19.749, 24.243], [-9.868, -17.474, 24.243]]}, "work_of_adhesion_is_capped": "The calculated work to part is larger than the metal's own work of cohesion, so the work of adhesion is the latter. The work to part is the interface's, and a margin of under about 0.1 J/m² doesn't settle which would break first.", "notes_on_the_results": {"warnings": ["To fit the cell, the film's area is enlarged by over 5%. The metal's surface energy is that strained film's. The comparison with measurements used unstrained ones, so it doesn't test this one.", "The work to part, the contact angle and any cap on the work of adhesion are the strained film's too. A thick film or a drop would shed the strain, and its values would need a less strained cell."]}, "run_times": ["search of a film's placings with PET-MAD (132 atoms): 105 s on 16 vCPUs (Intel Xeon).", "r²SCAN+rVV10 relaxation of a slab, 5 runs (42 to 132 atoms): 55 to 300 s each on 16 vCPUs (AMD EPYC).", "r²SCAN+rVV10 relaxation of a metal's crystal and slab, 4 runs (8 atoms): 15 to 67 s each on 16 vCPUs (AMD EPYC, Intel Xeon)."]}